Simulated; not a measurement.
{"formula": "BaGa4Se7", "space_group": "Pc", "property": "the gap in a hybrid that is tuned to an exact condition in this crystal", "method": {"name": "an optimally tuned hybrid, starting from the crystal as relaxed in r²SCAN+rVV10", "program": "Our DFT code; Quantum ESPRESSO 7.5 and the patched development version 8.0dev_s227 for the tuning; Wannier90 4.0.3", "run_in": "an optimally tuned hybrid with spin–orbit coupling", "in_general": "It is a PBE-based variant of Wing et al.'s hybrid (arXiv:2012.03278). Exact exchange has a share 1/ε∞ at long range. At short range it is tuned until removing an electron from a valence Wannier function costs its level's depth. Elements beyond Ni bring spin–orbit coupling. On 16 simple solids' measured cells, ours missed measured gaps by 0.13 eV on average, 0.4 at worst, allowing for omitted zero-point motion. Quantum ESPRESSO gives the energies, Wannier90 the function, pydefect the images' term and our DFT code the bands. Our own scripts find the share and the function's level and spread, and take spin–orbit coupling and off-mesh edges from a simpler hybrid.", "caveats": ["With r²SCAN's permittivity in place of a hybrid's, this version's gaps lay 0.1 eV under the published method's on average in 16 solids, and 0.3 eV under at most."]}, "notes": ["The crystal as relaxed in r²SCAN+rVV10 was calculated, with no atom moved, in a hybrid based on PBE whose share of exact exchange changes smoothly with the distance between electrons, from one value to another, and is half-way at 1.3 Å. That distance, set by a range parameter of 0.2 per bohr, is held fixed. Quantum ESPRESSO and Wannier90 tuned the share, and our DFT code gave the bands."], "structure": {"cell": {"a": 7.648, "b": 6.523, "c": 14.711, "beta": 121.09}, "sites": [["Ba", "2a", 0, 0.1457, 0], ["Ga", "2a", 0.0737, 0.3431, 0.3194], ["Ga", "2a", 0.3287, 0.1359, 0.8219], ["Ga", "2a", 0.558, 0.3351, 0.3059], ["Ga", "2a", 0.5669, 0.4896, 0.0471], ["Se", "2a", 0.2387, 0.3928, 0.5048], ["Se", "2a", 0.2366, 0.481, 0.7373], ["Se", "2a", 0.4673, 0.0097, 0.2231], ["Se", "2a", 0.5622, 0.1339, 0.0082], ["Se", "2a", 0.7492, 0.4696, 0.7429], ["Se", "2a", 0.7826, 0.3514, 0.4929], ["Se", "2a", 0.9968, 0.0041, 0.7672]], "relaxed_in": "r²SCAN+rVV10", "starting_structure": "a measured one from the Crystallography Open Database"}, "values": {"band_gap_by_the_optimally_tuned_hybrid_in_eV": 3.03, "excess_of_the_least_direct_gap_over_the_band_gap_by_the_optimally_tuned_hybrid_in_eV": 0, "tuned_share_of_exact_exchange_at_short_range_in_%": 33.9, "spread_of_the_Wannier_function_that_it's_tuned_on_in_Å²": 2.51}, "notes_on_the_results": {"notes": ["At long range the share is 15.7%, the inverse of the electronic permittivity, which by perturbation theory in r²SCAN is 6.36, the mean of the principal values 6.20, 6.28 and 6.60.", "The share at short range was tuned on a Wannier function of the topmost isolated valence bands (17 per formula unit). Of the functions nearest to Se, which make up 76% of the levels near the valence top, it had the highest mean level in a first trial. Its centre is at Se, and its spread is 2.51 Å².", "In exact theory, taking an electron out of the highest filled level costs just that level's depth. A solid's bands are too spread out to show whether a hybrid obeys this, so it is asked of the function. In a cell of 48 atoms, with 0.29 eV added for the hole's periodic images, taking the electron out cost 0.15 eV more than the depth at a share of 26%, and within 0.01 eV of the depth at a share of 34%. A straight line through those gives the tuned share, 33.9%. An error of a tenth in the images' term would move that by 1.5 points.", "Band gap in the tuned hybrid, with spin–orbit coupling: 3.03 eV, direct, at Γ. Without the coupling the band gap is 3.13 eV. The change that the coupling makes was found on a coarser k-mesh."]}, "run_times": {"this_calculation": ["Our DFT code, r²SCAN DFPT permittivity and Born charges with their ground state (24 atoms, 24 k-points, further k-points of its own for the field's response): 6.2 min on 16 vCPUs (Intel Xeon).", "pydefect, image-charge correction: 2 s on 4 vCPUs (AMD EPYC).", "Our DFT code, PBE-based global hybrid single point with band energies (24 atoms, 18 k-points, bands at 7 k-points): 3.6 min on 32 vCPUs (AMD EPYC).", "Our DFT code, PBE-based global hybrid single point with band energies (24 atoms, 8 k-points, bands at 6 k-points): 4.0 min on 16 vCPUs (AMD EPYC).", "Our DFT code, range-separated hybrid single point (24 atoms, 18 k-points): 2.1 min on 32 vCPUs (AMD EPYC).", "Our DFT code, range-separated hybrid single point (24 atoms, 8 k-points): 2.2 min on 16 vCPUs (AMD EPYC).", "Our DFT code, r²SCAN+SOC single point with band energies (24 atoms, 12 k-points, with a search for the band edges over many further k-points): 41 s on 16 vCPUs (AMD EPYC).", "Our DFT code, PBE-based global hybrid+SOC single point with band energies (24 atoms, 8 k-points, bands at 1 k-point): 67 min on 8 vCPUs (AMD EPYC)."]}}